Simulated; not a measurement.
{"formula": "Sc(NH3)(NH2)F2", "space_group": "P2_1/c", "property": "electric field gradients and quadrupole couplings", "method": {"name": "r²SCAN+rVV10", "program": "dft", "known_error": "In our tests on 74 crystals, 83 quadrupole couplings of various elements lay typically 10% from the measured ones, and within 25% four times in five, though small ones can be far off."}, "notes": ["The gradients are for atoms at rest. Vzz is the tensor's principal value of largest size. A coupling is the size of eQVzz/h, for the isotope's tabulated quadrupole moment Q (Stone, IAEA, INDC(NDS)-0833, 2021). A site's number counts its element's sites in the structure's order.", "Our tests had no ²H, and no ¹⁴N in a molecule. Where water or a CH₃, NH₃ or NH₄ group turns, a measured coupling is an average, and can be far smaller.", "The remaining notes are on the crystal's structure and ground state.", "The gap in r²SCAN+rVV10 is typically 20 to 30% too narrow, by our tests."], "caution": "Some of these results are doubtful; see the notes after them.", "structure": {"cell": {"a": 7.653, "b": 5.346, "c": 11.066, "beta": 128.75}, "sites": [["Sc", "4e", 0.2247, 0.0487, 0.3737], ["N", "4e", 0.0112, 0.1478, 0.8449], ["N", "4e", 0.3385, 0.1881, 0.7701], ["H", "4e", 0.0712, 0.7117, 0.6158], ["H", "4e", 0.1083, 0.0043, 0.9191], ["H", "4e", 0.2245, 0.1467, 0.6554], ["H", "4e", 0.3882, 0.0207, 0.8271], ["H", "4e", 0.4768, 0.2417, 0.2881], ["F", "4e", 0.1804, 0.6519, 1.0006], ["F", "4e", 0.4781, 0.6915, 0.9216]], "relaxed_in": "r²SCAN+rVV10", "starting_structure": "a guess, made by putting other elements into another crystal's structure, and relaxing or resizing it with learned potentials"}, "values": {"sites": {"Sc": {"Vzz_1e21_V_per_m2": 1.16, "asymmetry": 0.95, "Vzz_axis": "at 84° to its shortest bond (to F)", "isotope": "45Sc", "quadrupole_coupling_size_MHz": 6.16, "highest_NQR_line_MHz": 1.19}, "N1": {"Vzz_1e21_V_per_m2": -5.5, "asymmetry": 0.91, "isotope": "14N", "quadrupole_coupling_size_MHz": 2.72, "highest_NQR_line_MHz": 2.66}, "N2": {"Vzz_1e21_V_per_m2": -6.32, "asymmetry": 0.04, "isotope": "14N", "quadrupole_coupling_size_MHz": 3.12, "highest_NQR_line_MHz": 2.37}, "H1": {"Vzz_1e21_V_per_m2": 3.42, "asymmetry": 0.09, "isotope": "2H", "quadrupole_coupling_size_MHz": 0.236, "highest_NQR_line_MHz": 0.182}, "H2": {"Vzz_1e21_V_per_m2": 3.41, "asymmetry": 0.09, "isotope": "2H", "quadrupole_coupling_size_MHz": 0.236, "highest_NQR_line_MHz": 0.182}, "H3": {"Vzz_1e21_V_per_m2": 3.49, "asymmetry": 0.1, "isotope": "2H", "quadrupole_coupling_size_MHz": 0.241, "highest_NQR_line_MHz": 0.187}, "H4": {"Vzz_1e21_V_per_m2": 3.29, "asymmetry": 0.09, "isotope": "2H", "quadrupole_coupling_size_MHz": 0.228, "highest_NQR_line_MHz": 0.176}, "H5": {"Vzz_1e21_V_per_m2": 3.51, "asymmetry": 0.08, "isotope": "2H", "quadrupole_coupling_size_MHz": 0.243, "highest_NQR_line_MHz": 0.187}, "F1": {"Vzz_1e21_V_per_m2": 1.93, "asymmetry": 0.36}, "F2": {"Vzz_1e21_V_per_m2": -3.04, "asymmetry": 0.48}}}, "ground_state": {"method": "r²SCAN+rVV10", "program": "dft", "energy_above_hull_meV_per_atom": 0, "magnetic_order": "none"}, "notes_on_the_results": {"notes": ["Where the asymmetry is near 1, Vzz's sign and axis say little."]}, "run_times": {"this_property": ["r²SCAN+rVV10 single point with electric field gradients (40 atoms, 120 k-points): 21 s on 16 vCPUs (Intel Xeon)."]}}